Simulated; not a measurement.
{"formula": "MgNi2O4", "space_group": "I4_1/a", "property": "band gap", "method": {"name": "HSE06, without phonons or spin–orbit coupling", "program": "dft", "known_error": "In our tests on 44 magnetic insulators of 3d metals, HSE06 missed the measured gap, mostly an edge of absorption, by 0.7 eV on average, and was usually too wide."}, "notes": ["The least direct gap is taken within one spin.", "HSE06's band edges were sought on its k-mesh, at points where the ground state's bands lie at or near their edges, and where its own levels pointed to a narrower gap. So a place that symmetry doesn't fix is usually taken from those bands, and is only rough.", "HSE06 can hold up moments and open a false gap in a compound that is really a metal, as many with one d electron or a mixed valence are.", "Coordinates of k are in the reciprocal axes of the conventional cell.", "The remaining notes are on the crystal's structure and ground state.", "r²SCAN+U can choose the wrong magnetic order, or give one to a crystal that really has none.", "With a U, an order of the d orbitals can distort a crystal far more than it really does."], "structure": {"origin_choice": 2, "cell": {"a": 5.871, "c": 8.059}, "sites": [["Mg", "4a", 0, 0.25, 0.125], ["Ni", "8d", 0, 0, 0.5], ["O", "16f", 0.0266, 0.0212, 0.7339]], "relaxed_in": "r²SCAN+U (U = 2.4 eV on Ni)", "starting_structure": "a calculated one from the Materials Project"}, "values": {"band_gap_eV": 1.95, "gap_type": "indirect", "valence_top_at": "Γ", "conduction_bottom_at": "near k = (0.71, 0.25, 0)", "least_direct_gap_eV": 2.41, "least_direct_gap_at": "near k = (0.22, 0.6, 0)", "sizes_of_the_largest_moments_within_atomic_spheres_μB": {"Ni": 0.87}}, "ground_state": {"method": "r²SCAN+U", "program": "dft", "energy_above_hull_meV_per_atom": 33, "band_gap_eV": 0.38, "magnetic_order": "ferromagnetic"}, "notes_on_the_results": {"notes": ["Both edges belong to the majority spin.", "The remaining notes are on the crystal's structure and ground state.", "The crystal's relaxation began in space group C2/m with 14 atoms in the primitive cell, and ended within 0.03 Å of the higher symmetry of space group I4_1/a.", "Another structure of this formula, one from our own calculations in space group Imma, lies 30 meV per atom below the crystal."]}, "run_times": {"this_property": ["HSE06 single point with band energies (14 atoms, 48 k-points, bands at 9 k-points, spin-polarised): 56 s on 16 vCPUs (AMD EPYC)."]}}